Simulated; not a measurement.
{"formula": "CoPdPt2", "space_group": "R-3m", "property": "relaxed structure and formation energy", "method": {"name": "r²SCAN", "program": "dft", "known_error": "On magnetic metals in our tests, it missed measured formation enthalpies by 0.08 eV per atom and volumes by 2% on average. Its competing phases and elements may have used any of our builds. Put on one zero, their energies agreed within 0.13 meV per atom in nine of ten, but about one magnetic run in fifty ended in another state."}, "notes": ["A learned potential took the relaxation's first steps, and DFT finished it. No distortion of lower symmetry was looked for, except any that an order of spins or orbitals brings, so the crystal may be unstable against one.", "The values with spin–orbit coupling rest on a further run, with no atom moved and the spins started along c. All the others leave it out.", "The hull is built from a list of measured and predicted phases of these elements, in the same method. Most of those were relaxed by a learned potential and then loosely by DFT, which in a few left the potential's cell as it was.", "In our tests the cohesive energies of 22 transition metals missed by 0.4 eV per atom on average, and a compound carries its elements' errors in proportion.", "The states at the Fermi level are averaged over about 0.1 eV.", "The formation energy is relative to ferromagnetic fcc Co (lower in r²SCAN than its usual form), fcc Pd (ferromagnetic in r²SCAN, unlike the real metal; the moments lower that metal by about 10 meV per Pd atom) and fcc Pt.", "r²SCAN puts the magnetic metals Cr, Fe and Co too low in energy beside many of their compounds, so one that has been made can seem unstable, most of all where that element is among its competing phases. In our tests, the formation energies of CoSb, Co₂P, Zr₂Co, HfCo₂, FeGe, FeSi and Cr₃Si lay about 0.1 to 0.2 eV per atom above measured ones, but those of Pt's alloys with Cr or Fe (CrPt₃, FePt, FePt₃ and Fe₃Pt) lay about as far below.", "r²SCAN can give a metal moments that are too large, or that the real one lacks, and can choose the wrong order."], "values": {"formation_energy_eV_per_atom": -0.102, "energy_above_hull_meV_per_atom": 31, "cohesive_energy_eV_per_atom": 5.15, "band_gap_eV": 0.0, "states_at_fermi_level_per_eV_per_atom": 0.82, "unenhanced_sommerfeld_coefficient_mJ_per_K2_per_mol_of_atoms": 1.94, "density_g_per_cm3": 16.14, "volume_Å3_per_atom": 14.29, "magnetic_order": "ferromagnetic", "kind_of_order_is_decided_in_this_method": true, "net_moment_μB_per_formula_unit": 3.04, "formation_energy_with_spin_orbit_eV_per_atom": -0.095, "band_gap_with_spin_orbit_eV": 0.0, "states_at_fermi_level_with_spin_orbit_per_eV_per_atom": 0.84, "dimensions_of_bonding": 3, "is_polar": false, "nearest_neighbours_Å": {"Co–Pt": 2.61, "Pd–Pd": 2.73}, "neighbours": {"Co": "6 Pt at 2.61 Å and 6 Co at 2.73 Å [cuboctahedron]", "Pd": "6 Pd at 2.73 Å and 6 Pt at 2.84 Å [cuboctahedron]", "Pt": "3 Co at 2.61 Å, 6 Pt at 2.73 Å and 3 Pd at 2.84 Å [cuboctahedron]"}, "lowest_mixture_of_other_formulas": [{"formula": "CoPd2Pt2", "space_group": "I4/mmm", "share_of_atoms": 0.625, "formation_energy_eV_per_atom": -0.106, "structure_is_from": "Alexandria"}, {"formula": "CoPt2", "space_group": "I4/mmm", "share_of_atoms": 0.375, "formation_energy_eV_per_atom": -0.152, "structure_is_from": "Alexandria"}], "energy_above_that_mixture_meV_per_atom": 21}, "structure": {"cell": {"a": 2.726, "c": 26.656}, "sites": [["Co", "3a", 0, 0, 0], ["Pd", "3b", 0, 0, 0.5], ["Pt", "6c", 0, 0, 0.2554]], "relaxed_in": "r²SCAN", "before_relaxation": {"source": "a calculated one from the Alexandria database", "space_group": "R-3m", "cell": {"a": 2.752, "c": 26.74}, "sites": [["Co", "3a", 0, 0, 0], ["Pd", "3b", 0, 0, 0.5], ["Pt", "6c", 0, 0, 0.2553]]}}, "notes_on_the_results": {"notes": ["The crystal lies 31 meV per atom above another structure of this formula, one built by analogy with a form of CoNiPt₂, in space group P4/mmm. That structure has a formation energy of −0.133 eV per atom and 14.2 Å³ per atom, and is listed with 4 atoms in its primitive cell. On its own mesh of k-points, that structure's gap is zero in r²SCAN."]}, "run_times": {"relaxation_and_ground_state": ["The learned potential PET-OMat, first guess at the structure, which DFT may not use (4 atoms): 8 s on 4 vCPUs (Intel Xeon).", "r²SCAN single point, 9 runs: from 8 s (4 atoms, 675 k-points, light settings) to 23 s (4 atoms, 1,600 k-points, spin-polarised, light settings) on 4 vCPUs (Intel Xeon), summing to 2.2 min.", "r²SCAN single point, 6 runs (spin-polarised): from 8 s (16 atoms, 196 k-points, light settings) to 65 s (8 atoms, 2,888 k-points) on 16 vCPUs, summing to 4.5 min.", "r²SCAN relaxation (4 atoms, 784 k-points, spin-polarised, 6 steps): 34 s on 4 vCPUs (Intel Xeon).", "r²SCAN relaxation, 4 runs (spin-polarised): from 18 s (8 atoms, 320 k-points, 6 steps) to 51 s (8 atoms, 900 k-points, 4 steps) on 16 vCPUs, summing to 2.2 min.", "r²SCAN single point, 2 runs (8 atoms, 392 k-points, spin-polarised, light settings): 97 s to 1.9 min each on 16 vCPUs.", "r²SCAN single point with band energies (4 atoms, 5,776 k-points, bands at 338 k-points, spin-polarised): 43 s on 16 vCPUs (Intel Xeon).", "r²SCAN single point with density of states (4 atoms, 2,646 k-points, spin-polarised): 24 s on 16 vCPUs (Intel Xeon).", "r²SCAN+SOC single point with density of states (4 atoms, 2,646 k-points): 26 s on 16 vCPUs (AMD EPYC).", "Together these used 3.3 vCPU-hours."]}}